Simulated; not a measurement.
{"formula": "Na2S4O6·2H2O", "space_group": "C2", "property": "point defect", "of": {"defect": "H vacancy", "site_is_one_of": [["H", "4c", 0.086, 0.6464, 0.258], ["H", "4c", 0.0975, 0.6559, 0.5519]]}, "method": {"name": "r²SCAN supercell at one k-point, searched from several starting structures in PBEsol, corrected for its size, and set against HSE06's band edges", "program": "VASP 6.6.1, with our DFT code for the band edges and the permittivity, and pydefect 0.10.1 for the correction"}, "notes": ["Charges from +3 to −3 were calculated, in a supercell of 90 atoms whose images lie 10.6 Å apart. There, at one mean-value k-point, away from Γ, VASP relaxed ten defect structures with PBEsol, and then, with r²SCAN, the best at each charge that the defect held. A relaxation stops, often at its first step in the second functional, once it is predicted to gain under 4 meV more in the first or 8 meV in the second, and that gain is counted. One that runs out of steps may have up to 50 meV left. The size correction (after Kumagai and Oba) uses a static permittivity of 4.0 to 6.0 by axis.", "The remaining notes are on the crystal's structure and ground state.", "The gap in r²SCAN is typically 20 to 30% too narrow, by our tests."], "caution": "Some of these results are doubtful; see the notes after them.", "structure": {"cell": {"a": 14.514, "b": 6.331, "c": 5.42, "beta": 105.7}, "sites": [["Na", "4c", 0.2278, 0, 0.4784], ["H", "4c", 0.086, 0.6464, 0.258], ["H", "4c", 0.0975, 0.6559, 0.5519], ["S", "4c", 0.0234, 0.085, 0.8414], ["S", "4c", 0.1343, 0.3193, 0.9168], ["O", "4c", 0.0892, 0.5271, 0.8836], ["O", "4c", 0.1245, 0.7058, 0.4171], ["O", "4c", 0.1813, 0.2672, 0.7183], ["O", "4c", 0.193, 0.2801, 0.1767]], "relaxed_in": "r²SCAN", "starting_structure": "a calculated one from the Materials Project"}, "values": {"stable_charges": null, "transition_levels": null, "formation_energy_with_fermi_level_at_valence_band_top_eV": null, "formation_energy_with_fermi_level_in_mid_gap_eV": null}, "ground_state": {"method": "r²SCAN", "program": "our DFT code", "energy_above_hull_meV_per_atom": 40, "magnetic_order": "none"}, "notes_on_the_results": {"notes": ["The band edges are HSE06's, by our DFT code, 4.9 eV apart. Aligned by the mean electrostatic potential, HSE06's valence-band top lies 0.53 eV below r²SCAN's, and its conduction-band bottom 0.38 eV above r²SCAN's, whose gap is 4.02 eV with the supercell's settings. Unless it is said below, a deep level stays put while those edges move, so its depth changes by that edge's shift.", "The defect's levels aren't settled, since at a charge of +3, +1 and −3 the whole cell rearranged. Started from the same rearrangement, the perfect supercell gains nothing that matters in PBEsol, so the rearrangement is the defect's own, and reaches too far for this cell.", "The study goes on without counting those runs of the defect, so none of the numbers below is settled. That leaves no calculated state at a charge of +3, +1 and −3, though one there may be stable. It may lie far lower, so any formation energy below may be far too high, and any charge beyond those that were calculated is a guess. As the Fermi level rises through the gap, the defect's charge goes from 0 to −1, then −2. (0/−1) lies 2.57 eV above the valence-band top and 2.37 eV below the conduction-band bottom. (−1/−2) lies 4.50 eV above the valence-band top and 0.44 eV below the conduction-band bottom.", "At a charge of 0, with one unpaired electron and 92% of the atoms' spin on one S and three O, one H atom nearby moves 1.7 Å, into the empty site (so that the vacancy is then on that atom's site), and then has 1 O at 0.98 Å, and one O and one S have formed a bond of 1.67 Å. At a charge of −1, its nearest O (at first 0.97 Å away) moves about 0.3 Å outwards. At a charge of −2, with one unpaired electron and 86% of the atoms' spin on two S, its nearest O (at first 0.97 Å away) moves about 0.35 Å outwards.", "Formation energy, not settled: 1.89 eV with the Fermi level in mid-gap (1.89 eV at the valence-band top and −0.93 eV at the conduction-band bottom), with a chemical potential, counted from the element at 0 K, of −0.61 eV for H, in equilibrium with elemental S, solid (H₅O₂)₂(SO₄)·4H₂O from the Materials Project, solid Na₃(HSO₄)(SO₄) from the Materials Project and solid NaHSO₄·H₂O from the Materials Project. By these energies the crystal can't form from H₂ and O₂ at 1000 K and 1 bar (−0.71 eV for H and −1.10 eV for O), so, of the growths that its competing phases allow, the one that needs the least of those gases is taken, whether or not it is the best. Where the energy is below zero, the defect would form until it had moved the Fermi level. These energies put the crystal 40 meV per atom above its competing phases of other formulas, so it is taken as level with them, which narrows the chemical potentials' range or fixes them.", "At a charge of −1 the defect can capture a hole from the valence-band top, which frees 2.57 eV. Its luminescence isn't settled, since its levels aren't, so these numbers are only for information. The atoms then rearrange, by 7.7 amu^½ Å in mass-weighted distance, and give 1.57 eV to phonons, so the emission peaks at 1.00 eV. Of that relaxation, 0.27 eV is the correction for the cell's size, mostly for the ions' polarisation beyond it. The motion and its forces are only those within the cell. An atom moves by 1.5 Å or more, so that distance is too long if a like site lies nearer. By the forces that set off that motion, the phonons' mean energy is 40 meV, and so the Huang–Rhys factor is 39. That makes the band 0.59 eV wide at half its height in the cold, and 0.73 eV at 300 K. The two states' parabolas cross 0.16 eV up, which is the classical barrier to capture without light. Any error in HSE06's gap passes into these energies.", "At a charge of +3, +1 and −3 at least one starting structure didn't settle, or rearranged the whole cell, and is left out. It didn't settle on every site, so a lower one may have been missed.", "These further numbers aren't settled. States at a charge of +1 and −3 aren't counted, since the whole cell rearranged. If they are counted, then by r²SCAN's own states, at +1, 0, −1, −2 and −3, (+1/0) lies 2.02 eV above the valence-band top, and (−1/−3) lies 1.16 eV below the conduction-band bottom.", "At a charge of 0 the vacancy has moved from the site that is named to a neighbouring one, which may be of another kind. Only the nearest neighbours are listed, so longer bonds may be left out."], "on_the_method": {"known_error": "This sort of defect wasn't checked systematically, but donors' levels deeper than 0.1 eV were 0.4 eV from measured ones on average, and anion vacancies' 0.6 eV; formation energies were 0.5 eV off for Schottky and Frenkel pairs, nearly all in halides, and a like calculation of neutral oxygen vacancies was 0.8 eV off."}}, "run_times": {"this_property": ["Our DFT code, r²SCAN single point (18 atoms, 48 k-points): 14 s on 4 vCPUs (AMD EPYC).", "Our DFT code, HSE06 single point with band energies (18 atoms, 30 k-points, bands at 2 k-points): 64 s on 16 vCPUs (AMD EPYC).", "Our DFT code, r²SCAN single point with band energies (18 atoms, 75 k-points, bands at 4 k-points): 13 s on 4 vCPUs (AMD EPYC).", "Our DFT code, r²SCAN DFPT Γ-point phonons, permittivity and Born charges with their ground state (18 atoms, 48 k-points, further k-points of its own for the field's response): 43 s on 16 vCPUs (AMD EPYC).", "pydefect, finite-size charge corrections, 16 runs: 2 to 4 s each on 4 vCPUs, summing to 41 s.", "Its runs, timed or not, include those on the perfect crystal, and any on an element, but not those behind its hull of competing phases."]}}